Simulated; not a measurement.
{"fragment": "TiF4", "formula": "TiF4", "covered_by": "F*, 18 in the cell, or 13.2 a nm²", "face": "C54-TiSi₂(111)", "about": "Part of a network of reactions for the thermal atomic layer deposition of TiSi2 on itself. The slab was cut from the crystal at rev-vdW-DF2's lattice (a = 4.805, b = 8.267, c = 8.541 Å), and is 6.9 Å thick, with its lowest 42% of atoms held and Si outermost. In rev-vdW-DF2 it had the lowest surface energy of 26 endings of 9 low-index faces that aren't polar, each in its smallest cell, at chemical potentials midway between those of the film's equilibria with its two neighbouring solids. In rev-vdW-DF2's tests of this slab with Cl, CO and an adatom, a finer k-mesh than the energies' moved an energy of adsorption by up to 0.01 eV (1.1%), a wider cell (where the site was the same) by 0.006 eV (0.5%), and more held layers by 0.04 eV (3.5%), where the percentages are of those energies' mean size. The film is taken to be this form of the crystal, though it may grow in another, or be amorphous.", "method": "Plane-wave PAW DFT in our DFT code. rev-vdW-DF2 made the structures and vibrations, from starts that learned potentials proposed, and r²SCAN+rVV10, optB88-vdW and RPBE are single points on those structures. optB88-vdW is close kin to rev-vdW-DF2, so their agreement shows little. RPBE has no dispersion, so it binds large fragments too weakly, to the slab and to each other. A star marks what is adsorbed. Energies are electronic, with no zero-point energy unless they say so. PET-MAD ran with D3 dispersion. The slab is Ti24Si48, with its lowest 30 atoms held, in a cell of 1.36 nm² by 27.5 Å, with a dipole correction. Its k-mesh is 2×2 shifted for structures and 3×3 for energies, which are extrapolated from a Gaussian smearing of 0.2 eV. Each energy had a search for lower electronic states. rev-vdW-DF2's also tested for a magnet, and the other methods have spin only where it found one. In a bond or a structure the slab's atoms are marked (s) and the layer's (l), and z is from the slab's highest atom under the layer alone. Atoms count as bonded within 1.22 times the sum of their covalent radii plus 0.1 Å, and hollows of different stacking aren't told apart. Wavenumbers are with the slab held still, so by the reduced mass the stretch of a bond to one of its atoms is too low, by up to about half where that atom is much the lighter. The layer is held still too, so the stretch of a heavy atom's bond to one of its light atoms can be several times too low. The layer's copies are spectators, and whatever the equation names is added to them. Every structure has that same count, which stay whole on the slab but are arranged anew, and its energy is taken against the layer alone, as its own search arranged it, which needn't be the lowest way. What is added can squeeze the spectators into the rest of a small cell, which can cost more than on a wide face at this coverage. Only a metal atom that is added, bare or in a complex, may bond to spectators, and not if one of its ligands is their like. Any other bond to one counts as another species, and so as another step. Whether such a layer would form, or last at a process's temperature, isn't tested here.", "the_layer_alone_in_rev-vdW-DF2": {"copies_by_their_bonds": {"F to 1 Si and 1 Ti": 10, "F to 1 Si": 8}, "it_rebuilds_the_face": "It moves atoms of the slab by up to about 1.6 Å."}, "known_errors": ["Against 9 binding energies of H, O and small molecules on Ru, Rh and Ir, derived from measurements, the mean absolute error was 0.33 eV (29% of the mean size) in rev-vdW-DF2, 0.49 (43%) in r²SCAN+rVV10, 0.33 (29%) in optB88-vdW and 0.29 (25%) in RPBE. In rev-vdW-DF2, all of them were too strong. RPBE's error is mostly that of NH₃ and two alkanes, which it binds too weakly or not at all. In rev-vdW-DF2, 7 differences between them of over 0.2 eV (0.61 on average) were 25% off, and 100% had the right sign. So rev-vdW-DF2 missed our pass mark (0.2 eV and 25%, with differences under 50% off and 85% right in sign). Trends between faces are barely tested. No measured case had a halogen, a precursor or a large ligand, or was on Mo or a compound.", "In all 26 whole reactions that were checked against tabulated enthalpies (of metal halides, carbonyls and RuO₄), all four methods put the way from the gaseous precursor to the film too far uphill, by a mean 1.6 to 1.9 eV a molecule (47% to 57% of the mean size). Their spread doesn't show this error, and how it's shared among the steps is unknown.", "That check is of clean faces. Among spectators only two values were checked, water's binding among O on Ru and CO's barrier to burning among O on Rh (with 0.44 of a layer, against the measured 0.5), and the mean absolute error was 0.18 eV (20% of the mean size) in rev-vdW-DF2, 0.33 (37%) in r²SCAN+rVV10, 0.18 (21%) in optB88-vdW and 0.27 (30%) in RPBE. These are too few for a pass.", "A lower arrangement may exist. A fragment that is no step's reactant has seldom had such a start.", "Of 161 random states and tops on covered faces, a search twice as long from another seed found one lower by over 0.1 eV for 29 (18%), by 1.12 eV at most, and only a higher one for 25. It found one for 1 of the 2 that had none.", "In 14 random cases with no spin in the narrower cells, VASP's r²SCAN+rVV10 gave the saddles' heights over their two ends within 0.008 eV of this program's on average (1.0% of their mean size), and 0.04 eV at worst."], "search": "The learned potential PET-MAD relaxed 112 starts, and then 96 changes to the lowest. The starts brought the free molecule down onto the layer or into a hole in it, or took its poses from the clean face, so a lower form may lie behind a barrier. Some were set aside, as it bonded to a spectator (50 starts); one of the slab's atoms left its site (12 starts); a spectator rose out of contact with the slab (2 starts). Another learned potential relaxed the lowest again. DFT relaxed 5 of the proposed structures.", "reaction": "TiF4(g) → TiF4*", "its_energy_eV": {"covered": {"rev-vdW-DF2": -0.31, "r²SCAN+rVV10": -0.41, "optB88-vdW": -0.46, "RPBE": 0.12, "range": "0.58 eV, 178% of their mean size (0.15 eV without RPBE)", "signs": "differ, but only by RPBE's"}, "clean": {"rev-vdW-DF2": -0.22, "r²SCAN+rVV10": -0.28, "optB88-vdW": -0.31, "RPBE": 0.09}}, "rise_from_the_clean_face_eV": {"rev-vdW-DF2": -0.09, "r²SCAN+rVV10": -0.13, "optB88-vdW": -0.15, "RPBE": 0.02, "range": "0.17 eV, of values near zero (0.06 eV without RPBE)", "signs": "too near zero to tell"}, "in_rev-vdW-DF2": {"bonded": "it lies clear of the slab", "bonded_on_the_clean_face": "no bond to the slab", "bonds_to_the_slab_Å": "none, and the nearest contact is 3.60 Å", "own_bonds_Å": {"Ti1–F2": 1.75, "Ti1–F3": 1.76, "Ti1–F4": 1.76, "Ti1–F5": 1.76}, "bader_charge_e": 0.0, "bader_charges_e": {"Ti1": 2.34, "F2": -0.57, "F3": -0.59, "F4": -0.59, "F5": -0.58}, "work_function_eV": {"the_layer_alone": 6.16, "with_it": 6.1}, "wavenumbers_cm-1": "16 24 40 44 52 62 189 191 209 209 212 679 759 765 778", "to_the_nearest_spectators_Å": ["F3–F(l) 3.04", "F4–F(l) 3.08", "F3–F(l) 3.11"], "structure_Å": "Ti1 0.00 0.00 2.52; F2 0.04 0.35 4.23; F3 -0.80 1.32 1.67; F4 1.65 -0.19 1.92; F5 -0.89 -1.49 2.25; F(l) -1.16 3.60 -0.32; F(l) 4.47 -0.06 0.68; F(l) 1.20 3.44 0.58"}, "doubts": ["Some of these results are doubtful; see the notes after them."], "notes_on_the_results": {"doubts": ["TiF4*, with the layer, moves an atom of the slab by about 1.95 Å, so it doesn't simply lie on the face as that was cut.", "In rev-vdW-DF2 1 of 5 starts of TiF4* didn't stay as they were. The lowest of those bonded to a spectator, or changed or pushed off one, 0.74 eV below the given state, which may be short-lived.", "The layer itself may not last. In rev-vdW-DF2 a structure of it in which one of the slab's atoms left its site lay 0.96 eV lower, and was set aside."]}, "run_times": ["a search for a fragment's layers with the learned potential PET-MAD (102 atoms): 4,499 s on 16 vCPUs (AMD EPYC).", "anneals by molecular dynamics, and relaxations with a learned potential, and not DFT (90 atoms): 86 s on one shared H100.", "relaxations with a learned potential, and not DFT, 2 runs (90 to 95 atoms): 2 s each on one shared H100.", "rev-vdW-DF2 relaxation of a slab in our DFT code, 10 runs (90 to 95 atoms): 73 to 413 s each on 16 vCPUs (AMD EPYC).", "rev-vdW-DF2 single point on a slab in our DFT code, with a search for lower electronic states, 6 runs (90 to 95 atoms): 53 to 407 s each on 16 vCPUs (AMD EPYC, Intel Xeon).", "a search for a fragment's poses with the learned potential PET-MAD (77 atoms): 399 s on 16 vCPUs (AMD EPYC).", "a search for a fragment's poses among spectators with the learned potential PET-MAD (95 atoms): 791 s on 16 vCPUs (AMD EPYC).", "r²SCAN+rVV10 single point on a slab in our DFT code, with a search for lower electronic states, 3 runs (90 to 95 atoms): 167 to 198 s each on 16 vCPUs (AMD EPYC).", "optB88-vdW single point on a slab in our DFT code, with a search for lower electronic states, 3 runs (90 to 95 atoms): 50 to 115 s each on 16 vCPUs (AMD EPYC).", "RPBE single point on a slab in our DFT code, with a search for lower electronic states, 3 runs (90 to 95 atoms): 36 to 87 s each on 16 vCPUs (AMD EPYC, Intel Xeon).", "rev-vdW-DF2 force constants of an adsorbate by finite differences in our DFT code (95 atoms): 908 s on 16 vCPUs (Intel Xeon)."]}